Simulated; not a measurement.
{"fragment": "Sc(CH3CH(CH2)CH3)Br2", "formula": "ScC4H9Br2", "abbreviations": {"CH3CH(CH2)CH3": "isobutyl, C4H9"}, "face": "Al₃Sc(111)", "about": "Part of a network of reactions for the thermal atomic layer deposition of Al3Sc on itself. The slab was cut from the crystal at rev-vdW-DF2's lattice (a = 4.094 Å), and is 7.3 Å thick, with its lowest 50% of atoms held and Al and Sc outermost. In rev-vdW-DF2 it had the lowest surface energy of 9 endings of 5 low-index faces that aren't polar, each in its smallest cell, at chemical potentials midway between those of the film's equilibria with its two neighbouring solids. In rev-vdW-DF2's tests of this slab with Cl, CO and an adatom, a finer k-mesh than the energies' moved an energy of adsorption by up to 0.03 eV (2.3%), a wider cell (where the site was the same) by 0.04 eV (2.8%), and more held layers by 0.11 eV (7.6%), where the percentages are of those energies' mean size.", "method": "Plane-wave PAW DFT. rev-vdW-DF2 made the structures and vibrations, from starts that learned potentials proposed, and r²SCAN+rVV10, optB88-vdW and RPBE are single points on those structures. optB88-vdW is close kin to rev-vdW-DF2, so their agreement shows little, and RPBE has no dispersion, so it binds large fragments too weakly. A star marks what is adsorbed. Each fragment is alone in its cell on a clean face, where a film that grows is crowded and rough. Energies are electronic, with no zero-point energy unless they say so. The slab is Al48Sc16, with its lowest 32 atoms held, in a cell of 1.16 nm² by 27.5 Å, with a dipole correction. Its k-mesh is 2×2 shifted for structures and 3×3 shifted for energies, which are extrapolated from a Gaussian smearing of 0.2 eV. Each energy had a search for lower electronic states. rev-vdW-DF2's also tested for a magnet, and the other methods have spin only where it found one. Free molecules and solids were relaxed in rev-vdW-DF2 too, in cells and meshes of their own, and each method has one cutoff for them and the slab. Atoms count as bonded within 1.22 times the sum of their covalent radii plus 0.1 Å, and hollows of different stacking aren't told apart. Wavenumbers are with the slab held still, so by the reduced mass the stretch of a bond to one of its atoms is too low, by up to about half where that atom is much the lighter.", "search": "The learned potential PET-MAD relaxed 112 starts, which were made by docking it at random sites. It then tried 96 changes to the lowest. Another learned potential relaxed 144 more starts. DFT relaxed 5 of the proposed structures.", "known_errors": ["Against 9 binding energies of H, O and small molecules on Ru, Rh and Ir, derived from measurements, the mean absolute error was 0.33 eV (29% of the mean size) in rev-vdW-DF2, 0.49 (43%) in r²SCAN+rVV10, 0.33 (29%) in optB88-vdW and 0.29 (25%) in RPBE. In rev-vdW-DF2, all of them were too strong. RPBE's error is mostly that of NH₃ and two alkanes, which it binds too weakly or not at all. In rev-vdW-DF2, 7 differences between them of over 0.2 eV (0.61 on average) were 25% off, and 100% had the right sign. So rev-vdW-DF2 missed our pass mark (0.2 eV and 25%, with differences under 50% off and 85% right in sign). Trends between faces are barely tested. No measured case had a halogen, a precursor or a large ligand, or was on Mo or a compound.", "In all 26 whole reactions that were checked against tabulated enthalpies (of metal halides, carbonyls and RuO₄), all four methods put the way from the gaseous precursor to the film too far uphill, by a mean 1.6 to 1.9 eV a molecule (47% to 57% of the mean size). Their spread doesn't show this error, and how it's shared among the steps is unknown.", "A random 75 early fragments were searched again, about three times as hard and from another seed. In rev-vdW-DF2 that found a state over 0.1 eV lower (3% of a mean formation energy) in 6 of them, by at most 0.8 eV. The larger ones among them had had about 50 to 65 starts on PET-MAD, where later ones have 112."], "formation_energy_eV": {"reaction": "Sc(solid) + 2 HBr(g) + 4 CH4(g) → Sc(CH3CH(CH2)CH3)Br2* + 4.5 H2(g)", "rev-vdW-DF2": -3.19, "r²SCAN+rVV10": -3.24, "optB88-vdW": -3.46, "RPBE": -1.16, "range": "2.30 eV, 83% of their mean size (0.27 eV without RPBE)", "signs": "agree"}, "in_rev-vdW-DF2": {"bonded": "Sc to 3 Al and 1 Sc; Br to 1 Sc (×2); C to 1 Sc; H to 1 Sc", "bonds_to_the_slab_Å": {"Sc1–Al(s)": [2.81, 2.83, 2.94], "Sc1–Sc(s)": [3.51], "Br2–Sc(s)": [2.73], "Br3–Sc(s)": [2.77], "C4–Sc(s)": [2.58], "H5–Sc(s)": [2.27]}, "own_bonds_Å": {"Sc1–Br2": 2.71, "Sc1–Br3": 2.67, "Sc1–C4": 2.28, "Sc1–C7": 2.66, "C4–C7": 1.54, "Sc1–H8": 2.21, "C7–C9": 1.53, "C7–C13": 1.53}, "bader_charge_e": -0.48, "bader_charges_e": {"Sc1": 1.5, "Br2": -0.69, "Br3": -0.69, "C4": -0.51, "C7": 0.04, "C9": 0.03, "C13": 0.02}, "work_function_eV": {"clean": 4.43, "with_it": 4.25}, "d_band_centre_of_the_bonded_atoms_when_clean_eV": 1.95, "largest_move_of_a_slab_atom_Å": 0.32, "wavenumbers_cm-1": "34 40 45 59 74 79 84 102 111 116 136 162 224 228 244 249 289 361 398 453 555 789 892 921 944 990 1012 1130 1154 1190 1248 1341 1351 1374 1397 1423 1433 1447 1450 2616 2778 2886 2925 2933 2988 3002 3009 3012", "poses_and_their_eV_above_it_on_the_structures_mesh": [["Sc to 3 Al and 1 Sc; Br to 1 Sc (×2); C to 1 Sc; H to 1 Sc", 0.0], ["Sc to 3 Al and 1 Sc; Br to 1 Sc (×2); C to 1 Sc; H to 1 Sc", 0.03], ["Sc to 3 Al; Br to 1 Sc (×2); H to 1 Sc", 0.19], ["Sc to 3 Al; Br to 1 Sc (×2)", 0.23]], "structure_Å": "Sc1 0.00 0.00 1.93; Br2 0.16 2.59 2.70; Br3 2.21 -1.27 2.74; C4 -1.75 -1.32 2.53; H5 -2.78 -1.72 2.35; H6 -1.13 -2.22 2.73; C7 -1.83 -0.47 3.80; H8 -0.87 0.10 3.96; C9 -1.97 -1.32 5.07; H10 -1.15 -2.05 5.15; H11 -2.92 -1.88 5.04; H12 -1.97 -0.69 5.97; C13 -2.93 0.59 3.71; H14 -3.92 0.10 3.62; H15 -2.95 1.23 4.61; H16 -2.81 1.24 2.83; Sc(s) -2.58 -1.51 0.10; Al(s) 0.20 -1.76 -0.29; Al(s) -1.41 1.03 -0.27; Al(s) 1.76 1.00 -0.21; Sc(s) 0.19 3.37 0.09; Sc(s) 3.02 -1.55 0.10"}, "run_times": ["a search for a fragment's poses with the learned potential PET-MAD (80 atoms): 831 s on 16 vCPUs (Intel Xeon).", "relaxations with a learned potential, and not DFT (80 atoms): 23 s on one shared H100.", "rev-vdW-DF2 relaxation of a slab, 6 runs (64 to 80 atoms): 17 to 306 s each on 16 vCPUs (AMD EPYC, Intel Xeon).", "rev-vdW-DF2 single point on a slab, with a search for lower electronic states, 3 runs (64 to 80 atoms): 16 to 232 s each on 16 vCPUs (AMD EPYC).", "r²SCAN+rVV10 single point on a slab, with a search for lower electronic states, 2 runs (64 to 80 atoms): 87 to 151 s each on 16 vCPUs (AMD EPYC, Intel Xeon).", "optB88-vdW single point on a slab, with a search for lower electronic states, 2 runs (64 to 80 atoms): 23 to 38 s each on 16 vCPUs (AMD EPYC).", "RPBE single point on a slab, with a search for lower electronic states, 2 runs (64 to 80 atoms): 19 to 72 s each on 16 vCPUs (AMD EPYC, Intel Xeon).", "rev-vdW-DF2 force constants of an adsorbate by finite differences in the DFT code, 3 runs (80 atoms): 377 to 747 s each on 16 vCPUs (AMD EPYC, Intel Xeon)."]}